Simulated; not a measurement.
{"material": "amorphous Hf₃₁Zr₂₉La₂₁Ti₁₉ oxide", "nominal_atomic_percent": {"Hf": 10.71, "La": 7.25, "O": 65.46, "Ti": 6.56, "Zr": 10.02}, "how_its_cells_were_made": "The learned potential PET-MAD-S 1.6 cooled 6 melts of about 100 atoms (starting temperature 4300 to 4500 K) at 94 to 99 K/ps, with its pressure corrected to DFT's, to 45% of their starting temperature, and then to 300 K in a few ps. VASP, in r²SCAN+rVV10 without spin, then relaxed each glass's atoms and volume at 0 K. Springs kept the hot anions from pairing. So fast a quench leaves more disorder than a real glass has, and the composition may really crystallise or unmix.", "cell": "Number 3 of 6. One cell's values scatter about the glass's.", "atoms_in_the_cell": {"Hf": 11, "La": 8, "O": 66, "Ti": 6, "Zr": 10}, "structure": {"method": "A learned potential's quench, last relaxed in r²SCAN+rVV10 by our DFT code.", "cubic_cell_side_angstrom": 10.899, "positions_angstrom": {"Hf": [[9.54, 4.45, 5.83], [9.37, 8.91, 0.46], [4.02, 2.41, 6.55], [7.07, 0.91, 5.26], [10.04, 1.65, 10.43], [1.52, 10.2, 0.37], [5.75, 0.29, 8.68], [8.07, 2.51, 7.94], [6.38, 4.44, 5.9], [5.59, 7.91, 7.58], [7.16, 3.13, 0.19]], "La": [[8.02, 5.96, 2.65], [4.71, 4.78, 9.08], [0.83, 4.38, 8.35], [8.59, 6.09, 9.14], [9.91, 2.65, 2.8], [5.87, 8.32, 0.25], [2.27, 3.75, 1.14], [0.85, 7.18, 5.91]], "O": [[3.71, 4.26, 2.95], [3.41, 10.42, 4.51], [2.47, 1.14, 10.88], [6.26, 7.34, 4.15], [2.86, 3.21, 8.06], [2.45, 9.98, 2.11], [2.45, 5.06, 10.04], [7.05, 9.61, 5.24], [10.53, 10.66, 0.06], [6.09, 4.55, 3.79], [1.74, 7.17, 8.39], [9.86, 10.12, 6.36], [0.18, 2.81, 0.74], [0.71, 2.08, 9.01], [10.71, 5.83, 10.07], [2.41, 0.91, 7.05], [6.65, 9.37, 8.73], [10.16, 2.69, 6.94], [3.21, 2.22, 4.67], [7.73, 7.81, 7.19], [7.38, 0.61, 7.26], [4.23, 1.49, 9.16], [4.1, 9.51, 8.22], [5.62, 6.27, 1.6], [7.94, 5.77, 5.28], [8.01, 4.47, 7.41], [1.9, 9.22, 6.74], [3.55, 1.64, 2.13], [5.64, 6.02, 6.94], [9.5, 0.67, 8.56], [5.69, 2.47, 5.16], [8.04, 2.81, 5.62], [4.73, 3.23, 0.12], [8.22, 7.26, 0.53], [1.35, 3.08, 3.32], [0.28, 0.4, 2.66], [9.52, 8.58, 9.27], [7.75, 10.01, 0.21], [8.54, 0.73, 3.83], [5.0, 7.14, 9.27], [3.91, 4.36, 5.72], [2.16, 6.27, 1.5], [5.79, 3.16, 7.5], [9.09, 9.56, 2.4], [10.2, 5.9, 7.12], [6.29, 9.32, 2.27], [6.81, 4.79, 10.04], [1.5, 10.48, 9.05], [8.97, 3.24, 9.64], [9.34, 8.0, 4.64], [4.56, 8.61, 5.93], [6.12, 1.85, 1.61], [3.98, 8.03, 3.02], [2.61, 8.61, 10.47], [1.01, 4.51, 5.82], [0.51, 8.32, 1.0], [8.16, 4.02, 1.65], [0.57, 0.7, 5.07], [9.82, 4.71, 3.89], [0.82, 8.74, 4.07], [5.85, 0.48, 3.68], [2.34, 6.21, 4.19], [5.16, 10.73, 10.75], [6.91, 1.71, 9.53], [4.94, 0.48, 6.67], [8.59, 1.55, 0.95]], "Ti": [[7.75, 7.69, 5.32], [4.43, 1.4, 0.39], [2.42, 1.4, 8.94], [3.47, 10.13, 6.3], [2.4, 8.9, 8.58], [2.35, 4.26, 4.58]], "Zr": [[2.0, 7.97, 2.66], [4.99, 2.65, 3.29], [0.17, 0.85, 7.03], [1.46, 6.77, 10.55], [2.06, 0.84, 3.48], [7.45, 0.07, 2.01], [10.13, 10.07, 4.09], [4.68, 6.08, 3.23], [8.62, 9.73, 7.97], [5.3, 9.33, 4.0]]}}, "density": {"method": "The volume that VASP's r²SCAN+rVV10 gave after the learned potential's quench.", "known_error": "It was 4% from the measured density (root mean square) in 45 oxide glasses and dense films.", "g_per_cm3": 6.84}, "thermal_conductivity": {"method": "Calculated by the harmonic theory of Allen and Feldman, in r²SCAN+rVV10 without spin, by our plane-wave PAW DFT code. That relaxed the cell's atoms again at its volume, to 0.003 eV/Å, and found its force constants by perturbation theory, at 500 eV and Γ. They were interpolated to 4×4×4 wavevectors, with the long-ranged forces of the Born charges. A mode's diffusivity sums its couplings to the others by the heat flux, and we gave that sum's delta function a Gaussian's standard deviation of 1.1 meV, which is four spacings of the lower half of the modes. The modes have Bose–Einstein statistics, and the structure is frozen at every temperature. Anharmonicity, the long free paths of sound waves, any electrons' heat and a film's interfaces are left out.", "known_error": "It usually reads low, and it failed its check on films. For about 55 bulk oxide glasses at room temperature, it gave a median 0.8 of the measured value, and 0.65 to 1.1 for eight in ten. About a quarter of those were measured as diffusivities, which we multiplied by our own heat capacities. For 19 oxide and nitride films the median was 0.8 too, but that range was 0.5 to 1.6, and it predicted the changes between one laboratory's films no better than assuming none. In–Zn and In–Ga–Zn oxides read 0.45 to 0.75, and no oxide of Hf or Zr could be checked. Other temperatures are nearly unchecked, and the cold values can be much lower still, as Si₃N₄'s was at 100 K.", "at_300_k_w_per_m_k": 0.877, "along_x_y_and_z_at_300_k_w_per_m_k": [0.835, 0.882, 0.913], "by_temperature_w_per_m_k": {"100 K": 0.419, "150 K": 0.593, "200 K": 0.721, "250 K": 0.812, "300 K": 0.877, "400 K": 0.956, "500 K": 0.999, "600 K": 1.02}}, "dielectric_response": {"method": "Perturbation theory in r²SCAN+rVV10 by our DFT code, on a shifted 2×2×2 mesh, with the ions' part from the harmonic modes at Γ. One soft mode can dominate that part in a cell.", "known_error": "These weren't themselves checked against measurements. In 356 oxide cells both constants were a median 2% above those of a method in VASP, whose static constant erred by about 25% against measured oxides. That one was 1.6 to 1.8 times too high for five of nine films with much La or Zr, and only 0.4 to 0.6 of the four highest measured constants, those of Nb₂O₅, SrTa₂O₆, LaLuO₃ and a bismuth borate.", "electronic_dielectric_constant": 4.64, "static_dielectric_constant": 22.9, "mean_born_charges_e": {"Hf": 4.97, "La": 4.33, "O": -2.55, "Ti": 4.57, "Zr": 5.12}}, "run_times": ["r²SCAN+rVV10 relaxation, perturbation theory with a field and Allen–Feldman sums in our DFT code (101 atoms): 666 s on 16 vCPUs (AMD EPYC)."]}